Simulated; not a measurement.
{"formula": "BaSn3O4", "space_group": "P-62c", "property": "electric field gradients and quadrupole couplings", "method": {"name": "r²SCAN", "program": "dft", "known_error": "In our tests on 74 crystals, 83 quadrupole couplings of various elements lay typically 10% from the measured ones, and within 25% four times in five, though small ones can be far off."}, "notes": ["The gradients are for atoms at rest. Vzz is the tensor's principal value of largest size. A coupling is the size of eQVzz/h, for the isotope's tabulated quadrupole moment Q (Stone, IAEA, INDC(NDS)-0833, 2021). A site's number counts its element's sites in the structure's order.", "Spin–orbit coupling is left out, which can move the gradients at and beside Sn. In our tests it moved some heavy elements' by next to nothing, and Bi's in Bi₂Se₃ by over half.", "The remaining notes are on the crystal's structure and ground state.", "The gap in r²SCAN is typically 20 to 30% too narrow, by our tests."], "values": {"sites": {"Ba": {"Vzz_1e21_V_per_m2": -3.77, "asymmetry": 0.0, "isotope": "137Ba", "quadrupole_coupling_size_MHz": 21.5, "highest_NQR_line_MHz": 10.8}, "Sn": {"Vzz_1e21_V_per_m2": -27.0, "asymmetry": 0.47}, "O1": {"Vzz_1e21_V_per_m2": -6.19, "asymmetry": 0.0, "Vzz_axis": "along c", "isotope": "17O", "quadrupole_coupling_size_MHz": 3.83, "highest_NQR_line_MHz": 1.15}, "O2": {"Vzz_1e21_V_per_m2": 5.37, "asymmetry": 0.53, "Vzz_axis": "at 26° to its shortest bond (to Sn)", "isotope": "17O", "quadrupole_coupling_size_MHz": 3.32, "highest_NQR_line_MHz": 0.95}}}, "structure": {"cell": {"a": 7.708, "c": 6.069}, "sites": [["Ba", "2c", "1/3", "2/3", 0.25], ["Sn", "6h", 0.3465, 0.1619, 0.25], ["O", "2d", "2/3", "1/3", 0.25], ["O", "6g", 0.3834, 0, 0]], "relaxed_in": "r²SCAN", "starting_structure": "a calculated one, made by putting other elements into a structure from the Materials Project or the Crystallography Open Database and relaxing it with the learned potential PET-OMat"}, "ground_state": {"method": "r²SCAN", "program": "dft", "energy_above_hull_meV_per_atom": 33, "magnetic_order": "none"}, "notes_on_the_results": {"notes": ["By Löwdin's projections, O1's p orbital along the axis of Vzz holds 1.79 electrons, and the two across it 1.61 each on average; O2's p orbital along the axis of Vzz holds 1.56 electrons, and the two across it 1.73 each on average. These counts move charge from anions to cations, so they compare only between sites with like neighbours, and to about 0.03 electron. So small an imbalance says little about the gradient."]}, "run_times": {"this_property": ["r²SCAN single point with electric field gradients (16 atoms, 150 k-points): 32 s on 4 vCPUs (Intel Xeon).", "r²SCAN single point (16 atoms, 150 k-points): 23 s on 4 vCPUs (AMD EPYC).", "Together these used 3.7 vCPU-minutes."]}}